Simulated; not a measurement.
{"series": "A free film of a compound in the phase polar orthorhombic (Pca2₁) with (001) faces, 2 layers of cations thick, at its crystal's own lattice, with 2 × (O replaced by 2 F) on each face of the cell", "what_changes": "the compound", "about": "These values are gathered from the members' own records, and the series may have further members that aren't given here. A pair of members is compared in the methods that have both. The methods disagree on it if two put it in opposite orders, each by more than any stated margin, and it's otherwise too close to tell if one is within that margin. Signs are counted likewise. A percentage is null where the mean size is within the margin. Agreement between methods doesn't show that they're right.", "quantities": [{"quantity": "the film's energy over the compound's usual crystal, against free HF and H2O at 0 K, in meV per cation", "methods_and_checks": ["Single points, in VASP unless another code is named, on r²SCAN+rVV10 structures that the learned potential PET-MAD searched, at 0 K with static nuclei. One-shot HSE06 is HSE06's energy and levels on r²SCAN+rVV10's orbitals, without self-consistency. It hasn't been checked against measurements. A search with twice the effort, from another seed, found a lower form, by over 0.02 J/m², in 3 of 34 films with an ending or moved ions that keep their phase. The largest gain was 0.09 J/m², or 8% of their mean surface energy. The records give the forms so found, but a film with no such start may have missed as much."], "members": [{"member": "HfO2", "note": "It has left its phase, as it was cut.", "r²SCAN+rVV10": -1143.7, "r²SCAN": -1244.5, "PBEsol": -1040.2, "LDA": -1190.9, "one-shot HSE06": -1120.4, "HSE06": -1122.5}, {"member": "ZrO2", "note": "It has left its phase, as it was cut.", "r²SCAN+rVV10": -1165.9, "r²SCAN": -1258.7, "PBEsol": -1060.9, "LDA": -1206.2, "one-shot HSE06": -1148.8, "HSE06": -1152.3}, {"member": "Hf0.5Zr0.5O2", "note": "It has left its phase, as it was cut.", "r²SCAN+rVV10": -1157.0, "r²SCAN": -1253.9, "PBEsol": -1052.2, "LDA": -1200.2, "one-shot HSE06": -1136.6, "HSE06": -1139.4}], "agreement": {"margin": 3.0, "all methods": {"on_each_member's_sign": {"agree": 3, "disagree": 0}, "on_each_pair's_order": {"agree": 3, "disagree": 0}}, "r²SCAN against r²SCAN+rVV10": {"on_each_member's_sign": {"agree": 3, "disagree": 0}, "on_each_pair's_order": {"agree": 3, "disagree": 0}, "mean_difference": -96.8, "mean_absolute_difference_as_percent_of_the_mean_size": 8.4, "mean_absolute_difference_in_changes_between_members_as_percent_of_their_mean_size": 36.0}, "PBEsol against r²SCAN+rVV10": {"on_each_member's_sign": {"agree": 3, "disagree": 0}, "on_each_pair's_order": {"agree": 3, "disagree": 0}, "mean_difference": 104.0, "mean_absolute_difference_as_percent_of_the_mean_size": 9.0, "mean_absolute_difference_in_changes_between_members_as_percent_of_their_mean_size": 6.8}, "LDA against r²SCAN+rVV10": {"on_each_member's_sign": {"agree": 3, "disagree": 0}, "on_each_pair's_order": {"agree": 3, "disagree": 0}, "mean_difference": -43.6, "mean_absolute_difference_as_percent_of_the_mean_size": 3.8, "mean_absolute_difference_in_changes_between_members_as_percent_of_their_mean_size": 31.1}, "one-shot HSE06 against r²SCAN+rVV10": {"on_each_member's_sign": {"agree": 3, "disagree": 0}, "on_each_pair's_order": {"agree": 3, "disagree": 0}, "mean_difference": 20.3, "mean_absolute_difference_as_percent_of_the_mean_size": 1.8, "mean_absolute_difference_in_changes_between_members_as_percent_of_their_mean_size": 27.9}, "HSE06 against r²SCAN+rVV10": {"on_each_member's_sign": {"agree": 3, "disagree": 0}, "on_each_pair's_order": {"agree": 3, "disagree": 0}, "mean_difference": 17.5, "mean_absolute_difference_as_percent_of_the_mean_size": 1.5, "mean_absolute_difference_in_changes_between_members_as_percent_of_their_mean_size": 34.2}}}, {"quantity": "the film's gap, in eV", "methods_and_checks": ["Single points, in VASP unless another code is named, on r²SCAN+rVV10 structures that the learned potential PET-MAD searched, at 0 K with static nuclei. One-shot HSE06 is HSE06's energy and levels on r²SCAN+rVV10's orbitals, without self-consistency. The crystals' ionisation energies in HSE06, one-shot or self-consistent, against 9 from photoemission on oxides and GaN: 7% off on average (our mark is 10%), and 3 are too large in size; the changes between them are 71% off (mark 50%), and 24 of 27 go the right way. This missed our marks. A search with twice the effort, from another seed, found a lower form, by over 0.02 J/m², in 3 of 34 films with an ending or moved ions that keep their phase. The largest gain was 0.09 J/m², or 8% of their mean surface energy. The records give the forms so found, but a film with no such start may have missed as much. One-shot gaps are wider than self-consistent ones by 10% in TiO2, 32% in CeO2, and within 5% of them in our other compounds that had both."], "members": [{"member": "HfO2", "note": "It has left its phase, as it was cut.", "r²SCAN+rVV10": 5.3, "one-shot HSE06": 6.6, "HSE06": 6.51}, {"member": "ZrO2", "note": "It has left its phase, as it was cut.", "r²SCAN+rVV10": 4.76, "one-shot HSE06": 6.02, "HSE06": 5.92}, {"member": "Hf0.5Zr0.5O2", "note": "It has left its phase, as it was cut.", "r²SCAN+rVV10": 4.79, "one-shot HSE06": 6.07, "HSE06": 5.98}], "agreement": {"margin": 0.05, "all methods": {"on_each_member's_sign": {"agree": 3, "disagree": 0}, "on_each_pair's_order": {"agree": 2, "disagree": 0, "too_close_to_tell": 1}}, "one-shot HSE06 against r²SCAN+rVV10": {"on_each_member's_sign": {"agree": 3, "disagree": 0}, "on_each_pair's_order": {"agree": 2, "disagree": 0, "too_close_to_tell": 1}, "mean_difference": 1.28, "mean_absolute_difference_as_percent_of_the_mean_size": 25.9, "mean_absolute_difference_in_changes_between_members_as_percent_of_their_mean_size": 7.4}, "HSE06 against r²SCAN+rVV10": {"on_each_member's_sign": {"agree": 3, "disagree": 0}, "on_each_pair's_order": {"agree": 2, "disagree": 0, "too_close_to_tell": 1}, "mean_difference": 1.19, "mean_absolute_difference_as_percent_of_the_mean_size": 24.0, "mean_absolute_difference_in_changes_between_members_as_percent_of_their_mean_size": 9.3}}}, {"quantity": "the vacuum's level beside the polarisation's negative face, over that beside its positive one, in eV", "methods_and_checks": ["Single points, in VASP unless another code is named, on r²SCAN+rVV10 structures that the learned potential PET-MAD searched, at 0 K with static nuclei. One-shot HSE06 is HSE06's energy and levels on r²SCAN+rVV10's orbitals, without self-consistency. It hasn't been checked against measurements. A search with twice the effort, from another seed, found a lower form, by over 0.02 J/m², in 3 of 34 films with an ending or moved ions that keep their phase. The largest gain was 0.09 J/m², or 8% of their mean surface energy. The records give the forms so found, but a film with no such start may have missed as much."], "members": [{"member": "HfO2", "note": "It has left its phase, as it was cut.", "r²SCAN+rVV10": 0.0, "r²SCAN": 0.0, "PBEsol": 0.0, "LDA": 0.0}, {"member": "ZrO2", "note": "It has left its phase, as it was cut.", "r²SCAN+rVV10": 0.0, "r²SCAN": 0.0, "PBEsol": 0.0, "LDA": 0.0}, {"member": "Hf0.5Zr0.5O2", "note": "It has left its phase, as it was cut.", "r²SCAN+rVV10": 0.0, "r²SCAN": 0.0, "PBEsol": 0.0, "LDA": 0.0}], "agreement": {"margin": 0.05, "all methods": {"on_each_member's_sign": {"agree": 0, "disagree": 0, "too_close_to_tell": 3}, "on_each_pair's_order": {"agree": 0, "disagree": 0, "too_close_to_tell": 3}}, "r²SCAN against r²SCAN+rVV10": {"on_each_member's_sign": {"agree": 0, "disagree": 0, "too_close_to_tell": 3}, "on_each_pair's_order": {"agree": 0, "disagree": 0, "too_close_to_tell": 3}, "mean_difference": 0.0, "mean_absolute_difference_as_percent_of_the_mean_size": null, "mean_absolute_difference_in_changes_between_members_as_percent_of_their_mean_size": null}, "PBEsol against r²SCAN+rVV10": {"on_each_member's_sign": {"agree": 0, "disagree": 0, "too_close_to_tell": 3}, "on_each_pair's_order": {"agree": 0, "disagree": 0, "too_close_to_tell": 3}, "mean_difference": 0.0, "mean_absolute_difference_as_percent_of_the_mean_size": null, "mean_absolute_difference_in_changes_between_members_as_percent_of_their_mean_size": null}, "LDA against r²SCAN+rVV10": {"on_each_member's_sign": {"agree": 0, "disagree": 0, "too_close_to_tell": 3}, "on_each_pair's_order": {"agree": 0, "disagree": 0, "too_close_to_tell": 3}, "mean_difference": 0.0, "mean_absolute_difference_as_percent_of_the_mean_size": null, "mean_absolute_difference_in_changes_between_members_as_percent_of_their_mean_size": null}}}]}